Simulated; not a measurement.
{"formula": "MoIr2Al8", "space_group": "Immm", "property": "plasma frequency and Fermi velocity", "method": {"name": "r²SCAN", "program": "The DFT code and BoltzTraP2 26.3.1", "known_error": "In our tests on 28 metals, its plasma frequencies missed the measured ones by 13% in the median and were mostly too high, most of all in the magnets Fe and FeSn, at 1.7 and 2.6 times the measured."}, "notes": ["BoltzTraP2 interpolated the bands from 560 irreducible k-points. The sums over the Fermi surface are at 300 K, without spin–orbit coupling. The plasma frequency is Drude's, unscreened. All electrons are taken to have one mean free path λ, which isn't calculated. Correlations that make electrons heavier are left out.", "These are the figures of the magnetic order that is given, and can change much with that order.", "The remaining notes are on the crystal's structure and ground state.", "r²SCAN can give a metal moments that are too large, or that the real one lacks, and can choose the wrong order."], "caution": "The crystal's structure or ground state is in some doubt; see the notes after the results.", "structure": {"cell": {"a": 4.043, "b": 7.453, "c": 11.008}, "sites": [["Mo", "2a", 0, 0, 0], ["Ir", "4i", 0, 0, 0.2987], ["Al", "4h", 0, 0.1876, 0.5], ["Al", "4j", 0.5, 0, 0.1501], ["Al", "8l", 0, 0.2801, 0.1598]], "relaxed_in": "r²SCAN", "starting_structure": "a calculated one from the Alexandria database"}, "values": {"plasma_frequency_eV": 2.79, "rms_fermi_velocity_1e5_m_per_s": 6.01, "resistivity_times_mean_free_path_1e-16_ohm_m2": 41.9, "lowest_plasma_frequency_eV": 1.33, "highest_plasma_frequency_eV": 4.36, "resistivity_times_mean_free_path_along_best_axis_1e-16_ohm_m2": 18.2, "resistivity_times_mean_free_path_along_worst_axis_1e-16_ohm_m2": 150, "spin_polarisation_of_current_percent": 27}, "ground_state": {"method": "r²SCAN", "program": "dft", "energy_above_hull_meV_per_atom": 12, "magnetic_order": "ferromagnetic", "kind_of_order_is_decided_in_this_method": false}, "notes_on_the_results": {"notes": ["The plasma frequency is 4.36 eV along a, 1.63 along c and 1.33 along b, with a root mean square of 2.79.", "The resistivity times λ is 18.2 × 10⁻¹⁶ Ω m² along a, 102 along c and 150 along b, with a harmonic mean of 41.9.", "The mean plasma frequency is 2.23 eV for the majority spin and 1.68 eV for the minority spin, which add in squares. In these sums the two spins have 0.08 and 0.04 states per eV and atom, with root-mean-square velocities of 5.95 and 6.11 × 10⁵ m/s. With one relaxation time, the current's spin polarisation is 27%, in favour of the majority spin.", "The remaining notes are on the crystal's structure and ground state.", "The magnetic order is undecided, since the lowest states are too close to rank with confidence."]}, "run_times": {"this_property": ["r²SCAN single point with band energies, 5 runs (11 atoms, 576 k-points, spin-polarised): from 11 s (bands at 221 k-points) to 27 s (bands at 560 k-points) on 16 vCPUs (AMD EPYC), summing to 97 s.", "BoltzTraP2, band interpolation and Boltzmann transport, 3 runs (11 atoms, 7 bands): from 4 s (98 irreducible k-points) to 5 s (560 irreducible k-points) on 4 vCPUs (AMD EPYC), summing to 13 s.", "Together these used 27 vCPU-minutes."]}}